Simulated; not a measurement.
{"step": "SiHCl2* → SiCl2* + H*", "face": "ZrSi₂(021)", "about": "Part of a network of reactions for the thermal atomic layer deposition of ZrSi2 on itself. The slab was cut from the crystal at rev-vdW-DF2's lattice (a = 3.698, b = 14.789, c = 3.674 Å), and is 8.9 Å thick, with its lowest 56% of atoms held and Si outermost. In rev-vdW-DF2 it had the lowest surface energy, by only 2.8%, of 36 endings of 9 low-index faces that aren't polar, each in its smallest cell, at chemical potentials midway between those of the film's equilibria with its two neighbouring solids. In rev-vdW-DF2's tests of this slab with Cl, CO and an adatom, a finer k-mesh than the energies' moved an energy of adsorption by up to 0.02 eV (1.3%), a wider cell (where the site was the same) by 0.03 eV (2.3%), and more held layers by 0.10 eV (7.1%), where the percentages are of those energies' mean size. By rev-vdW-DF2's static energies this ending would take up more Si even at the film's Si-poor limit, so a lone fragment here binds to a face that would probably be partly covered.", "method": "Plane-wave PAW DFT in our DFT code. rev-vdW-DF2 made the structures and vibrations, from starts that learned potentials proposed, and r²SCAN+rVV10, optB88-vdW and RPBE are single points on those structures. optB88-vdW is close kin to rev-vdW-DF2, so their agreement shows little, and RPBE has no dispersion, so it binds large fragments too weakly. A star marks what is adsorbed. Each fragment is alone in its cell on a clean face, where a film that grows is crowded and rough. Energies are electronic, with no zero-point energy unless they say so. The slab is Zr18Si36, with its lowest 30 atoms held, in a cell of 0.92 nm² by 25 Å, with a dipole correction. Its k-mesh is 2×2 shifted for structures and 3×3 for energies, which are extrapolated from a Gaussian smearing of 0.2 eV. Each energy had a search for lower electronic states. rev-vdW-DF2's also tested for a magnet, and the other methods have spin only where it found one. Wavenumbers are with the slab held still, so by the reduced mass the stretch of a bond to one of its atoms is too low, by up to about half where that atom is much the lighter. Reactants and products are each at their lowest found, and apart, from runs that aren't among those timed here. Atoms count as bonded within 1.22 times the sum of their covalent radii plus 0.1 Å, and hollows of different stacking aren't told apart.", "search": "The learned potential PET-MAD began 18 scans and 40 guesses with the bonds half made, and refined the lowest, which it also tried at 24 other places. Another learned potential climbed from 32 copies of the lowest tops. DFT tried 3 of the lowest paths, and a lower one may exist. Moves between sites and conformers are taken to be faster than the step. One calculator jumped between all these structures, which is the likely cause of any warning on its trajectory's energy.", "known_errors": ["Against 15 barriers of small molecules on Ru, Rh, Ir and NiAl, derived from measurements (three are those of functionals that match molecular beams, one of them RPBE), the mean absolute error was 0.41 eV (46% of the mean size) in rev-vdW-DF2, 0.50 (55%) in r²SCAN+rVV10, 0.35 (39%) in optB88-vdW and 0.16 (18%) in RPBE. On average rev-vdW-DF2 put the 7 from the gas 0.56 eV (77%) too low, the 5 splittings on the surface 0.29 eV (31%) too low and the 3 recombinations 0.28 eV (22%) too high. In rev-vdW-DF2, 29 differences between them of over 0.2 eV (0.87 on average) were 58% off, and 86% had the right sign. So rev-vdW-DF2 missed our pass mark (0.2 eV and 25%, with differences under 50% off and 85% right in sign). RPBE met it. Trends between faces are barely tested. No measured case had a halogen, a precursor or a large ligand, or was on Mo or a silicide.", "A random 162 steps were searched again on PET-MAD alone, about three times as hard and from another seed. In rev-vdW-DF2 its top was over 0.1 eV lower (about 14% of a typical barrier) in 24, and that much higher in 11. Only 10 of the lower ones were converged saddles that lead to the products, and those were at most 0.5 eV lower.", "As a test of the program alone, VASP made r²SCAN+rVV10 single points on the same structures for 1099 steps of smaller fragments without spin. Its barriers differed from our DFT code's by a mean 0.004 eV (0.6% of their mean size), and by at most 0.03."], "outcome": "The top is a saddle that was converged on DFT's forces, with a negative curvature along its mode. DFT relaxations from its two sides gave the structures before and after it. Those could stop at 0.05 eV/Å, so either may be a shelf and no true minimum.", "top_above_the_reactants_eV": {"rev-vdW-DF2": 0.43, "r²SCAN+rVV10": 0.49, "optB88-vdW": 0.53, "RPBE": 0.58, "range": "0.15 eV, 30% of their mean size (0.10 eV without RPBE)"}, "reaction_energy_eV": {"rev-vdW-DF2": -0.36, "r²SCAN+rVV10": -0.45, "optB88-vdW": -0.3, "RPBE": -0.37, "range": "0.15 eV, 41% of their mean size (0.15 eV without RPBE)", "signs": "agree"}, "rates": {"about": "By transition-state theory, at kT/h over the highest in free energy of the top and the two sides, with no tunnelling, diffusion or count of equivalent paths. Where two fragments meet, a constant is per site, and is to be multiplied by both coverages. The adsorbate's atoms vibrate harmonically on a rigid slab, with imaginary modes and those under 50 cm⁻¹ raised to that, which understates the entropy of what is loosely bound.", "°C": [200, 300, 400], "forward": {"rev-vdW-DF2_zero_point_change_to_the_top_eV": -0.1, "rev-vdW-DF2_prefactor_over_the_top_at_300_°C_per_s": "3.6e+12", "log10_rate_constant_per_s": {"rev-vdW-DF2": [9.0, 9.7, 10.1], "r²SCAN+rVV10": [8.3, 9.1, 9.7], "optB88-vdW": [7.9, 8.8, 9.4], "RPBE": [7.3, 8.3, 9.0], "range": [1.7, 1.4, 1.1], "range_without_RPBE": [1.1, 0.9, 0.7]}}, "backward": {"rev-vdW-DF2_zero_point_change_to_the_top_eV": -0.06, "rev-vdW-DF2_prefactor_over_the_top_at_300_°C_per_s": "3.5e+12", "log10_rate_constant_per_s": {"rev-vdW-DF2": [4.7, 6.1, 7.1], "r²SCAN+rVV10": [3.1, 4.8, 6.0], "optB88-vdW": [4.3, 5.8, 6.8], "RPBE": [3.0, 4.7, 5.9], "range": [1.7, 1.4, 1.2], "range_without_RPBE": [1.6, 1.3, 1.1]}}}, "in_rev-vdW-DF2": {"apart": {"SiHCl2*": "Si to 1 Si and 1 Zr; H to 1 Zr", "SiCl2*": "Si to 2 Si and 1 Zr", "H*": "H to 1 Si and 1 Zr"}, "along_the_path": {"before": {"eV_against_the_top_on_the_structures_mesh": -0.14, "parting_Si2–H3_Å": 1.65, "bonded": "Cl to 1 Zr; Si to 2 Si and 2 Zr; H to 1 Zr"}, "top": {"eV_against_the_top_on_the_structures_mesh": 0.0, "parting_Si2–H3_Å": 2.02, "bonded": "Cl to 1 Zr; Si to 2 Si and 2 Zr; H to 1 Zr"}, "after": {"eV_against_the_top_on_the_structures_mesh": -0.08, "parting_Si2–H3_Å": 2.55, "bonded": "Cl to 1 Zr; Si to 2 Si and 2 Zr; H to 1 Si and 1 Zr"}}, "at_the_top": {"bonds_to_the_slab_Å": {"Cl1–Zr(s)": [2.82], "Si2–Si(s)": [2.33, 2.45], "Si2–Zr(s)": [2.83, 3.25], "H3–Zr(s)": [1.99]}, "own_bonds_Å": {"Cl1–Si2": 2.26, "Si2–Cl4": 2.07}, "bader_charge_e": -0.71, "bader_charges_e": {"Cl1": -0.69, "Si2": 1.11, "H3": -0.42, "Cl4": -0.71}, "work_function_eV": {"clean": 4.95, "with_it": 5.12}, "d_band_centre_of_the_bonded_atoms_when_clean_eV": 1.29, "largest_move_of_a_slab_atom_Å": 0.16, "wavenumbers_cm-1": "597i 62 74 106 133 151 201 275 319 530 671 1300", "structure_Å": "Cl1 0.00 0.00 1.55; Si2 -1.21 -1.84 1.06; H3 -2.65 -3.11 0.44; Cl4 -1.74 -2.42 2.98; Zr(s) 0.44 -0.22 -1.23; Zr(s) -1.70 -3.35 -1.29; Si(s) -2.43 -0.60 -0.49; Si(s) 0.81 -2.86 0.11"}}, "run_times": ["a search for a fragment's poses with the learned potential PET-MAD (58 atoms): 200 s on 16 vCPUs (AMD EPYC).", "a search for a step's saddles with the learned potential PET-MAD (58 atoms): 279 s on 16 vCPUs (AMD EPYC).", "rev-vdW-DF2 search for a saddle and its ends in our DFT code, with the learned potential PET-MAD choosing the steps, 2 runs (58 atoms): 161 to 417 s each on 16 vCPUs (AMD EPYC, Intel Xeon).", "rev-vdW-DF2 relaxation of a slab in our DFT code (54 atoms): 18 s on 16 vCPUs (AMD EPYC).", "rev-vdW-DF2 single point on a slab in our DFT code, with a search for lower electronic states, 3 runs (54 to 58 atoms): 11 to 117 s each on 16 vCPUs (AMD EPYC).", "r²SCAN+rVV10 single point on a slab in our DFT code, with a search for lower electronic states, 2 runs (54 to 58 atoms): 87 to 105 s each on 16 vCPUs (Intel Xeon).", "optB88-vdW single point on a slab in our DFT code, with a search for lower electronic states, 2 runs (54 to 58 atoms): 23 to 50 s each on 16 vCPUs (AMD EPYC, Intel Xeon).", "RPBE single point on a slab in our DFT code, with a search for lower electronic states, 2 runs (54 to 58 atoms): 16 to 17 s each on 16 vCPUs (AMD EPYC).", "searches for saddles and their ends with a learned potential, and not DFT (58 atoms): 24 s on one shared H100.", "rev-vdW-DF2 force constants of an adsorbate by finite differences in our DFT code (58 atoms): 146 s on 16 vCPUs (AMD EPYC)."]}